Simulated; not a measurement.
{"formula": "Ni7GeSb2P2", "space_group": "I4/mmm", "property": "relaxed structure and formation energy", "method": {"name": "r²SCAN", "program": "dft", "known_error": "On compounds other than oxides and halides in our tests, it missed measured formation enthalpies by 0.06 eV per atom and volumes by 1.6% on average. Its competing phases and elements may have used any of our builds. Put on one zero, their energies agreed within 0.13 meV per atom in nine of ten, but about one magnetic run in fifty ended in another state."}, "notes": ["A learned potential took the relaxation's first steps, and DFT finished it. No distortion of lower symmetry was looked for, except any that an order of spins or orbitals brings, so the crystal may be unstable against one.", "The values with spin–orbit coupling rest on a further run, with no atom moved. All the others leave it out.", "The hull is built from a list of measured and predicted phases of these elements, in the same method. Most of those were relaxed by a learned potential and then loosely by DFT, which in a few left the potential's cell as it was.", "In our tests the cohesive energies of 22 transition metals missed by 0.4 eV per atom on average, and a compound carries its elements' errors in proportion.", "The states at the Fermi level are averaged over about 0.1 eV.", "A label such as Ni1 counts that element's sites, in the structure's order.", "Our list of phases has no other structure of this formula, so none was compared."], "structure": {"cell": {"a": 3.573, "c": 27.168}, "sites": [["Ni", "2a", 0, 0, 0], ["Ni", "4e", 0, 0, 0.1925], ["Ni", "8g", 0, 0.5, 0.0654], ["Ge", "2b", 0, 0, 0.5], ["Sb", "4e", 0, 0, 0.2892], ["P", "4e", 0, 0, 0.1124]], "relaxed_in": "r²SCAN", "before_relaxation": {"source": "a calculated one from the Alexandria database", "space_group": "I4/mmm", "cell": {"a": 3.605, "c": 27.43}, "sites": [["Ni", "2a", 0, 0, 0], ["Ni", "4e", 0, 0, 0.1927], ["Ni", "8g", 0, 0.5, 0.0662], ["Ge", "2b", 0, 0, 0.5], ["Sb", "4e", 0, 0, 0.2895], ["P", "4e", 0, 0, 0.113]]}}, "values": {"formation_energy_eV_per_atom": -0.304, "energy_above_hull_meV_per_atom": 87, "cohesive_energy_eV_per_atom": 4.33, "band_gap_eV": 0.0, "states_at_fermi_level_per_eV_per_atom": 0.41, "unenhanced_sommerfeld_coefficient_mJ_per_K2_per_mol_of_atoms": 0.96, "density_g_per_cm3": 7.56, "volume_Å3_per_atom": 14.45, "magnetic_order": "none", "formation_energy_with_spin_orbit_eV_per_atom": -0.302, "band_gap_with_spin_orbit_eV": 0.0, "states_at_fermi_level_with_spin_orbit_per_eV_per_atom": 0.41, "dimensions_of_bonding": 3, "is_polar": false, "nearest_neighbours_Å": {"Ni–P": 2.18, "Ni–Ge": 2.52, "Ni–Ni": 2.52, "Ni–Sb": 2.57}, "neighbours": {"Ni1": "8 Ni at 2.52 Å and 4 Ge at 2.53 Å [cuboctahedron]", "Ni2": "1 P at 2.18 Å and 5 Sb (4 at 2.57 and 1 at 2.63 Å)", "Ni3": "2 P at 2.19 Å (109° apart), 6 Ni (2 at 2.52 and 4 at 2.53 Å) and 2 Ge at 2.52 Å", "Ge": "12 Ni (8 at 2.52 and 4 at 2.53 Å) [cuboctahedron]", "Sb": "5 Ni (4 at 2.57 and 1 at 2.63 Å) [square pyramid]", "P": "5 Ni (1 at 2.18 and 4 at 2.19 Å)"}, "shortest_distances_of_other_pairs_Å": {"Sb–Sb": 3.31, "Ge–Ge": 3.57}, "lowest_mixture_of_other_formulas": [{"formula": "Ni2P", "space_group": "Fm-3m", "share_of_atoms": 0.5, "formation_energy_eV_per_atom": -0.524, "structure_is_from": "Alexandria"}, {"formula": "NiSb", "space_group": "P6_3/mmc", "share_of_atoms": 0.333, "formation_energy_eV_per_atom": -0.255, "structure_is_from": "the Materials Project"}, {"formula": "NiGe", "space_group": "Pnma", "share_of_atoms": 0.167, "formation_energy_eV_per_atom": -0.263, "structure_is_from": "the Materials Project"}], "energy_above_that_mixture_meV_per_atom": 87}, "notes_on_the_results": {"notes": ["The formation energy is relative to ferromagnetic fcc Ni, diamond Ge, rhombohedral Sb and black P (measured enthalpies usually start from red P or else from white P, which lies higher).", "The Ni₂P in the mixture lies 33 meV per atom below a measured form, which is in space group P-62m (COD 1537576).", "No lower state came from starting with parallel spins."]}, "run_times": {"relaxation_and_ground_state": ["The learned potential PET-OMat, first guess at the structure, which DFT may not use (12 atoms): 15 s on 4 vCPUs (AMD EPYC).", "r²SCAN single point, 5 runs (12 atoms): from 17 s (200 k-points, light settings) to 38 s (512 k-points) on 4 vCPUs (Intel Xeon), summing to 2.3 min.", "r²SCAN relaxation (12 atoms, 256 k-points, 5 steps): 14 s on 16 vCPUs (Intel Xeon).", "r²SCAN single point with band energies (12 atoms, 256 k-points, bands at 151 k-points): 26 s on 16 vCPUs (Intel Xeon).", "r²SCAN single point with density of states (12 atoms, 144 k-points, 1,152-point k-mesh for the density of states): 10 s on 16 vCPUs (Intel Xeon).", "r²SCAN+SOC single point with density of states (12 atoms, 144 k-points, 1,152-point k-mesh for the density of states): 23 s on 16 vCPUs (AMD EPYC).", "Together these used 30 vCPU-minutes."]}}